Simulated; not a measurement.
{"formula": "MnInAlTe4", "space_group": "I-4", "property": "surface energy and band edges", "of": {"face": "(1 0 1)", "terminations": ["Te, with Mn at 0.63 Å beneath it as cut", "Te, with In at 0.69 Å beneath it as cut"]}, "method": {"name": "r²SCAN+rVV10 on a slab", "program": "dft"}, "notes": ["The cut breaks 2.4 In–Te (2.80 Å) and 2.4 Mn–Te (2.73 Å) bonds per nm², for the two new faces together.", "The slab's two sides differ, so its energy and stress are their means, and any pair of numbers is in the order of the terminations.", "The slab is bare and stoichiometric. A learned potential (PET-OMat) chose its cut.", "The values leave out spin–orbit coupling.", "The remaining notes are on the crystal's structure and ground state.", "Without a U, the gap in r²SCAN+rVV10 of a compound with moments on an open d shell can be several times too narrow.", "With spin–orbit coupling a gap in r²SCAN+rVV10 is usually too narrow, so it needn't be nearer the real one than the gap without.", "r²SCAN+rVV10 can choose the wrong magnetic order, or give one to a crystal that really has none."], "caution": "Some of these results are doubtful; see the notes after them.", "values": {"mean_surface_energy_J_per_m2": null, "ionisation_energy_eV": null, "electron_affinity_eV": null}, "structure": {"cell": {"a": 6.228, "c": 11.97}, "sites": [["Mn", "2a", 0, 0, 0], ["In", "2b", 0, 0, 0.5], ["Al", "2c", 0, 0.5, 0.25], ["Te", "8g", 0.2363, 0.2533, 0.8603]], "relaxed_in": "r²SCAN+rVV10", "starting_structure": "a calculated one, made by putting other elements into a structure from the Materials Project or the Crystallography Open Database and relaxing it with the learned potential PET-OMat", "slab": {"atoms": 28, "thickness_A": 22.1, "surface_cell": {"a": 6.23, "b": 7.43, "gamma": 114.8}}}, "ground_state": {"method": "r²SCAN+rVV10", "program": "dft", "energy_above_hull_meV_per_atom": 0, "magnetic_order": "antiferromagnetic"}, "notes_on_the_results": {"notes": ["As cut, the slab has an electric field inside, from a polar cut or from charge that passes between its sides, and it wasn't relaxed. Another termination of this face needn't have one. Such a field tilts a slab's levels, and makes its energy depend on its thickness. So its figures are unreliable, and none is given as a value."], "on_the_method": {"known_error": "None applies, since it gives no value."}}, "run_times": {"this_property": ["The learned potential PET-OMat, first guess at the structure, which DFT may not use (14 atoms): 8 s on 4 vCPUs (AMD EPYC).", "The learned potential PET-OMat, screening and relaxations of candidate slabs, 5 runs (at most 96 atoms): from 58 s (1 face) to 4.2 min (13 faces) on 16 vCPUs, summing to 9.3 min.", "r²SCAN+rVV10 single point, 30 runs (spin-polarised): from 14 s (14 atoms, 36 k-points) to 26 min (56 atoms, 45 k-points, cell with vacuum) on 16 vCPUs, summing to 2.1 h.", "r²SCAN+rVV10 single point (84 atoms, 25 k-points, spin-polarised, cell with vacuum): 15 min on 32 vCPUs (Intel Xeon).", "r²SCAN+rVV10 relaxation in a fixed cell, 5 runs (spin-polarised, cell with vacuum): from 5.0 min (84 atoms, 4 k-points, 5 steps) to 16 min (84 atoms, 9 k-points, 6 steps) on 16 vCPUs (Intel Xeon), summing to 46 min.", "HSE06 single point with band energies (14 atoms, 18 k-points, bands at 5 k-points, spin-polarised): 92 s on 16 vCPUs (Intel Xeon).", "r²SCAN+rVV10 single point with band energies, 2 runs (spin-polarised): 28 s (14 atoms, 18 k-points, bands at 1 k-point) and 17 min (84 atoms, 4 k-points, bands at 14 k-points, cell with vacuum) on 16 vCPUs (Intel Xeon).", "HSE06 single point, 2 runs (56 atoms, spin-polarised, cell with vacuum): 2.2 min (1 k-point) and 12 min (4 k-points) on 16 vCPUs.", "Together these used 65 vCPU-hours.", "These runs were for 8 cuts of its faces together."]}}